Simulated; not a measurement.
{"formula": "MgScCrS4", "space_group": "Imma", "property": "magnetic ground state among collinear orders", "method": {"name": "r²SCAN", "program": "dft", "known_error": "On insulators without a U in our tests, it told rightly whether a magnet has a net moment or is an antiferromagnet in 124 of 135, missed measured ordered moments by 0.4 μB on average, and gave an order to 9 of 22 that really have none. Its competing phases and elements may have used one too. Put on one zero, their energies agreed within 0.13 meV per atom in nine of ten, but about one magnetic run in fifty ended in another state."}, "notes": ["The moments are spins alone, and a site's is that within a sphere whose radius is about 0.4 of its atom's shortest bond.", "A label such as S1 counts that element's sites, in the structure's order."], "caution": "Some of these results are doubtful; see the notes after them.", "structure": {"cell": {"a": 7.35, "b": 7.394, "c": 10.421}, "sites": [["Mg", "4e", 0, 0.25, 0.6237], ["Sc", "4a", 0, 0, 0], ["Cr", "4c", 0.25, 0.25, 0.25], ["S", "8h", 0, 0.0287, 0.247], ["S", "8i", 0.2386, 0.25, 0.0162]], "relaxed_in": "r²SCAN", "starting_structure": "a calculated one from the Materials Project"}, "values": {"magnetic_order": "antiferromagnetic", "kind_of_order_is_decided_in_this_method": true, "net_moment_μB_per_formula_unit": 0.0, "site_moments_μB": {"Cr": [2.79, -2.79], "S1": [0.05, -0.05]}, "list_of_orders": [{"order": "the ground state's order (spins opposed in none of the Cr–Cr pairs at 3.67 Å, all at 6.39 Å, all at 7.37 Å and none at 7.39 Å)", "energy_meV_per_magnetic_atom": -5.3}, {"order": "spins opposed in none of the Cr–Cr pairs at 3.67 Å, half at 6.39 Å, half at 7.37 Å and all at 7.39 Å", "energy_meV_per_magnetic_atom": -3.0}, {"order": "parallel spins", "energy_meV_per_magnetic_atom": 0}, {"order": "spins opposed in half of the Cr–Cr pairs at 3.67 Å, half at 6.39 Å, half at 7.37 Å and all at 7.39 Å", "energy_meV_per_magnetic_atom": 4.6}, {"order": "spins opposed in all of the Cr–Cr pairs at 3.67 Å, none at 6.39 Å, all at 7.37 Å and none at 7.39 Å", "energy_meV_per_magnetic_atom": 15.2}]}, "ground_state": {"method": "r²SCAN", "program": "dft", "energy_above_hull_meV_per_atom": 27}, "notes_on_the_results": {"notes": ["By their coarse meshes of k-points, the list's energies can be several meV off.", "Spins are parallel out to 3.67 Å, and opposed in all of the Cr–Cr pairs at 6.39 Å and in none at 7.35 Å. The spins form alternating (001) layers, 5.2 Å apart.", "This is the lowest state found from nine collinear starts. The list's distances and energies, per Cr, are from rougher runs with fewer k-points, on the structure relaxed from parallel spins. With the full k-points, and relaxed only where that promised a gain, this state lies 5.2 meV per Cr below parallel spins. Relaxing this order promised next to no gain, so its structure is the one to which the parallel start relaxed. The list leaves out further states, from +5.1 up.", "Without a U, the gap in r²SCAN of a compound with moments on an open d shell can be several times too narrow."]}}